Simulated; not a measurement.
{"formula": "Sr5Pt2Zn5", "space_group": "C2/m", "property": "orbital make-up of the electronic states", "method": {"name": "r²SCAN, with Löwdin's projections of the states", "program": "our DFT code", "known_error": "In our tests on 61 crystals, our DFT code and VASP agreed within 0.05 eV on a centre and 1 point on a share nine times in ten, but another choice of orbitals often changes a share by 10 to 60% of itself, and typically moves a centre by 0.1 eV, or by 0.3 for an early metal's d and 0.7 for a metal's p."}, "notes": ["Our DFT code projects the states on free atoms' orbitals, made orthogonal by Löwdin's method, and our own script averages over energy, so counts and shares are approximate.", "A shell's centre is the mean energy of the middle 80% of its filled states, over all its element's atoms, and its marks are the means around their 10% and 90% points. Its count includes its share of the bonds, so a formally empty shell has one too.", "In our tests against measurement (in arXiv:1505.05245 and arXiv:2007.11150), r²SCAN put the d states of Zn and Cd 1.6 to 3.2 eV too high.", "Energies are from the Fermi level, and states are counted down to −12 eV, or −17 for Zn 3d. A shell may have gaps between its marks, so its centre is a mean and needn't be a level. Weight in a distant band can pull a mark far out, and the centre too.", "Densities of states are of both spins, and are converged to about 5%, except beside narrow peaks and in dips. Those at the Fermi level are averaged over about 0.1 eV, so beside a steep edge they take in its tail.", "The empty d shell of Sr is projected on for the shares, and not for the counts.", "The d shell of Sr is wide enough to take in part of the neighbours' states, so its weight at the Fermi level can be too high.", "These states are calculated without spin–orbit coupling, which would split Pt 5d."], "caution": "Some of these results are doubtful; see the notes after them.", "structure": {"cell": {"a": 16.338, "b": 4.315, "c": 11.958, "beta": 129.03}, "sites": [["Sr", "2a", 0, 0, 0], ["Sr", "4i", 0.3002, 0, 0.4143], ["Sr", "4i", 0.381, 0, 0.1812], ["Pt", "4i", 0.3896, 0, 0.7379], ["Zn", "2c", 0, 0, 0.5], ["Zn", "4i", 0.0662, 0, 0.3287], ["Zn", "4i", 0.294, 0, 0.8426]], "relaxed_in": "r²SCAN", "starting_structure": "a calculated one from the Alexandria database"}, "values": {"filled_shells": {"Pt 5d": {"electrons_per_atom": 9.5, "centre_eV": -3.09, "lower_mark_eV": -4.1, "upper_mark_eV": -2.4}, "Zn 3d": {"electrons_per_atom": 10.0, "centre_eV": -7.39, "lower_mark_eV": -7.6, "upper_mark_eV": -7.1}}, "states_at_the_fermi_level_per_eV_per_atom": 0.58, "mean_states_per_eV_per_atom_in_ranges_from_the_fermi_level": {"−1.5 to 0 eV": 0.4, "−0.3 to 0 eV": 0.55, "0 to 0.3 eV": 0.49, "0 to 1.5 eV": 0.7}, "shares_at_the_fermi_level_percent": {"Sr 4d": 50, "Pt 5d": 4, "the rest": 45}, "states_at_the_fermi_level_per_eV_per_atom_of_its_element": {"Sr 4d": 0.7, "Pt 5d": 0.16, "Zn 3d": 0.006}}, "ground_state": {"method": "r²SCAN", "program": "our DFT code", "energy_above_hull_meV_per_atom": 42, "magnetic_order": "none"}, "notes_on_the_results": {"notes": ["Within 1.5 eV of the Fermi level the density of states, per eV and atom and averaged over about 0.1 eV, is highest (0.86) at +0.80 eV. Within 1.5 eV of the Fermi level it is lowest (0.17) at −1.20 eV.", "The rest of the states lies in shells that aren't named, such as most elements' outer s, or in no orbital, as between the atoms. At the Fermi level it is so large that the named shells are a poor description. Most metals' empty p shells aren't projected on, so their neighbours' counts and shares take in part of that weight."]}, "run_times": {"this_property": ["Our DFT code, r²SCAN single point with density of states, 2 runs (12 atoms, 9×9×9 k-mesh, 16×16×16 k-mesh for the density of states): 4.3 to 4.8 min each on 16 vCPUs (AMD EPYC).", "Of these, the runs added for the analysis of the shells (methods run: r²SCAN) used 69 vCPU-minutes.", "Of these, the runs added for the analysis of the Fermi level (methods run: r²SCAN) used 77 vCPU-minutes.", "A calculation may also rest on runs that weren't added for it."]}}